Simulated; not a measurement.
{"formula": "Sc7Rh2Bi2", "space_group": "Imm2", "property": "orbital make-up of the electronic states", "method": {"name": "r²SCAN, with Löwdin's projections of the states", "program": "our DFT code", "known_error": "In our tests on 61 crystals, our DFT code and VASP agreed within 0.05 eV on a centre and 1 point on a share nine times in ten, but another choice of orbitals often changes a share by 10 to 60% of itself, and typically moves a centre by 0.1 eV, or by 0.3 for an early metal's d and 0.7 for a metal's p."}, "notes": ["Our DFT code projects the states on free atoms' orbitals, made orthogonal by Löwdin's method, and our own script averages over energy, so counts and shares are approximate.", "A shell's centre is the mean energy of the middle 80% of its filled states, over all its element's atoms, and its marks are the means around their 10% and 90% points. Its count includes its share of the bonds, so a formally empty shell has one too.", "Energies are from the Fermi level, and states are counted down to −12 eV, or −17 for Sc 3d, Bi 6s and Bi 6p. A shell may have gaps between its marks, so its centre is a mean and needn't be a level. Weight in a distant band can pull a mark far out, and the centre too.", "Densities of states are of both spins, and are converged to about 5%, except beside narrow peaks and in dips. Those at the Fermi level are averaged over about 0.1 eV, so beside a steep edge they take in its tail.", "The rest of the states lies in shells that aren't named, such as most elements' outer s, or in no orbital, as between the atoms. Most metals' empty p shells aren't projected on, so their neighbours' counts and shares take in part of that weight.", "The d shell of Sc is wide enough to take in part of the neighbours' states, so its weight in the filled states and at the Fermi level can be too high.", "These states are calculated without spin–orbit coupling, which would split Bi 6p.", "The remaining notes are on the crystal's structure and ground state.", "r²SCAN can give a metal moments that are too large, or that the real one lacks, and can choose the wrong order."], "values": {"filled_shells": {"Sc 3d": {"electrons_per_atom": 1.8, "centre_eV": -1.7, "lower_mark_eV": -3.7, "upper_mark_eV": -0.2}, "Rh 4d": {"electrons_per_atom": 8.4, "centre_eV": -2.85, "lower_mark_eV": -3.5, "upper_mark_eV": -2.1}, "Bi 6s": {"electrons_per_atom": 1.7, "centre_eV": -11.42, "lower_mark_eV": -12.1, "upper_mark_eV": -8.6}, "Bi 6p": {"electrons_per_atom": 3.9, "centre_eV": -3.02, "lower_mark_eV": -4.6, "upper_mark_eV": -1.1}}, "states_at_the_fermi_level_per_eV_per_atom": 0.69, "mean_states_per_eV_per_atom_in_ranges_from_the_fermi_level": {"−1.5 to 0 eV": 0.62, "−0.3 to 0 eV": 0.74, "0 to 0.3 eV": 0.9, "0 to 1.5 eV": 1.0}, "shares_at_the_fermi_level_percent": {"Sc 3d": 73, "Bi 6p": 8, "Rh 4d": 4, "the rest": 15}, "states_at_the_fermi_level_per_eV_per_atom_of_its_element": {"Sc 3d": 0.79, "Rh 4d": 0.17, "Bi 6s": 0.013, "Bi 6p": 0.29}}, "structure": {"cell": {"a": 3.583, "b": 15.276, "c": 9.189}, "sites": [["Sc", "2a", 0, 0, 0], ["Sc", "4d", 0, 0.1339, 0.4299], ["Sc", "4d", 0, 0.3177, 0.6356], ["Sc", "4d", 0, 0.3446, 0.2755], ["Rh", "4d", 0, 0.2384, 0.947], ["Bi", "2a", 0, 0, 0.6728], ["Bi", "2b", 0, 0.5, 0.768]], "relaxed_in": "r²SCAN", "starting_structure": "a calculated one from the Alexandria database"}, "ground_state": {"method": "r²SCAN", "program": "our DFT code", "energy_above_hull_meV_per_atom": 87, "magnetic_order": "antiferromagnetic"}, "notes_on_the_results": {"notes": ["Within 1.5 eV of the Fermi level the density of states, per eV and atom and averaged over about 0.1 eV, is highest (1.10) at +1.45 eV. Within 1.5 eV of the Fermi level it is lowest (0.28) at −1.30 eV."]}, "run_times": {"this_property": ["Our DFT code, r²SCAN single point with density of states (22 atoms, 120 k-points, 630-point k-mesh for the density of states, spin-polarised): 7.8 min on 16 vCPUs (AMD EPYC)."]}}